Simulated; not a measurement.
{"formula": "RbTl2GaF6", "space_group": "P2_1/c", "property": "relaxed structure and formation energy", "method": {"name": "r²SCAN", "program": "our DFT code", "known_error": "On oxides and halides in our tests, it missed measured formation enthalpies by 0.07 eV per atom and volumes by 1% on average. Its competing phases and elements may have used any of our builds. Put on one zero, their energies agreed within 0.13 meV per atom in nine of ten, but about one magnetic run in fifty ended in another state."}, "notes": ["A learned potential took the relaxation's first steps, and DFT finished it. No distortion of lower symmetry was looked for, except any that an order of spins or orbitals brings, so the crystal may be unstable against one.", "The values with spin–orbit coupling rest on a further run, with no atom moved. All the others leave it out. In our tests on six compounds, our DFT code and VASP differed by 0.01 eV per atom on average in the coupling's effect on the formation energy.", "The hull is built from a list of measured and predicted phases of these elements, in the same method. Most of those were relaxed by a learned potential and then loosely by DFT, which in a few left the potential's cell as it was.", "Without spin–orbit coupling, which lowers free atoms of Tl, Pb, Bi and Po, the cohesive energy is too high.", "A label such as F1 counts that element's sites, in the structure's order.", "The formation energy is relative to bcc Rb, hcp Tl, α-Ga and F₂ molecules.", "Our list of phases has no other structure of this formula, so none was compared.", "Without spin–orbit coupling, the gap in r²SCAN of a halide of Tl or Pb is typically about 10% too narrow.", "With spin–orbit coupling a gap in r²SCAN is usually too narrow, so it needn't be nearer the real one than the gap without."], "structure": {"cell": {"a": 5.902, "b": 6.819, "c": 10.7, "beta": 122.06}, "sites": [["Rb", "2a", 0, 0, 0], ["Tl", "4e", 0.2455, 0.0367, 0.7333], ["Ga", "2d", 0.5, 0, 0.5], ["F", "4e", 0.2573, 0.0656, 0.2985], ["F", "4e", 0.2273, 0.6509, 0.0004], ["F", "4e", 0.3831, 0.2202, 0.5593]], "relaxed_in": "r²SCAN", "before_relaxation": {"source": "a calculated one from the Alexandria database", "space_group": "P2_1/c", "cell": {"a": 6.129, "b": 6.833, "c": 11.02, "beta": 123.55}, "sites": [["Rb", "2a", 0, 0, 0], ["Tl", "4e", 0.2438, 0.0378, 0.7341], ["Ga", "2d", 0.5, 0, 0.5], ["F", "4e", 0.2326, 0.0629, 0.2987], ["F", "4e", 0.2453, 0.6537, 0.0119], ["F", "4e", 0.3983, 0.2262, 0.5634]]}}, "values": {"formation_energy_eV_per_atom": -2.586, "energy_above_hull_meV_per_atom": 8, "cohesive_energy_eV_per_atom": 3.89, "band_gap_eV": 5.01, "gap_is_direct": false, "least_direct_gap_eV": 5.07, "density_g_per_cm3": 6.17, "volume_Å3_per_atom": 18.25, "magnetic_order": "none", "formation_energy_with_spin_orbit_eV_per_atom": -2.547, "band_gap_with_spin_orbit_eV": 4.76, "least_direct_gap_with_spin_orbit_eV": 4.82, "dimensions_of_bonding": 3, "is_polar": false, "nearest_neighbours_Å": {"Ga–F": 1.9, "Tl–F": 2.69, "Rb–F": 2.73}, "neighbours": {"Rb": "6 F (2 at 2.73, 2 at 2.75 and 2 at 2.76 Å) [RbF₆ octahedron, angles 75 to 105°]", "Tl": "7 F at 2.69 to 3.20 Å [2 more F at 3.55 to 3.60 Å]", "Ga": "6 F (4 at 1.90 and 2 at 1.91 Å) [GaF₆ octahedron]", "F1": "1 Ga at 1.90 Å, 1 Rb at 2.75 Å and 3 Tl (1 at 2.79, 1 at 2.89 and 1 at 3.20 Å)", "F2": "1 Ga at 1.91 Å, 2 Tl at 2.69 and 2.75 Å and 1 Rb at 2.73 Å", "F3": "1 Ga at 1.90 Å, 2 Tl at 2.70 and 3.04 Å and 1 Rb at 2.76 Å"}, "shortest_distances_of_other_pairs_Å": {"Tl–Ga": 3.54, "Rb–Tl": 3.8}, "lowest_mixture_of_other_formulas": [{"formula": "Tl3GaF6", "space_group": "C2/c", "share_of_atoms": 0.5, "formation_energy_eV_per_atom": -2.367, "structure_is_from": "our own calculations"}, {"formula": "Rb2TlGaF6", "space_group": "I4/m", "share_of_atoms": 0.5, "formation_energy_eV_per_atom": -2.822, "structure_is_by_analogy": true}], "energy_above_that_mixture_meV_per_atom": 8}, "notes_on_the_results": {"notes": ["Through its 7 F, Tl shares a face with 1 Ga, edges with 3 Tl and 1 Ga, and corners with 4 Tl and 2 Ga. Through its 6 F, Ga shares faces with 2 Tl, edges with 2 Tl, and corners with 4 Tl. That count leaves out Rb.", "No moments survive from a start with parallel spins.", "The band gap is indirect, from a point near k = (0.36, 0, 0) to the zone-boundary point k = (0.5, 0.5, −0.5). The least direct gap lies at the zone-boundary point k = (0.5, 0.5, −0.5). Here k is in the reciprocal axes of the conventional cell."]}, "run_times": {"relaxation_and_ground_state": ["The learned potential PET-MAD, first guess at the structure, which DFT may not use (20 atoms): 11 s on 4 vCPUs (Intel Xeon).", "Our DFT code, r²SCAN single point, 2 runs (20 atoms, 24 k-points): 13 s and 21 s (spin-polarised) on 4 vCPUs (Intel Xeon).", "Our DFT code, r²SCAN single point (20 atoms, 120 k-points): 7 s on 16 vCPUs (AMD EPYC).", "Our DFT code, r²SCAN relaxation (20 atoms, 24 k-points, 5 steps): 9 s on 16 vCPUs (Intel Xeon).", "Our DFT code, r²SCAN single point with band energies, 2 runs (20 atoms, 24 k-points): 15 s (bands at 79 k-points) and 16 s (bands at 33 k-points) on 16 vCPUs (Intel Xeon).", "Our DFT code, r²SCAN+SOC single point with band energies, 2 runs (20 atoms, 24 k-points): 21 s (bands at 14 k-points) and 26 s (with a search for the band edges over many further k-points) on 16 vCPUs (Intel Xeon).", "Together these used 28 vCPU-minutes."]}}